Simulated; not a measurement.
{"formula": "SmOs2B2", "space_group": "Fddd", "property": "Bader charges", "method": {"name": "r²SCAN, with Bader's analysis of the density", "program": "our DFT code", "known_error": "In our tests on ten compounds of lanthanides with 4f in the core, our DFT code's charge on the lanthanide was 0.03 to 0.08 e higher than VASP's, and no other element's differed by more."}, "notes": ["A Bader charge is not an oxidation state: in a salt it's usually smaller, and in an alloy it also counts how the atoms share the space.", "Our own script averages the atoms' charges, and gives any maximum of the density on a bond between two like atoms of a non-metal or metalloid to those atoms.", "Electrons between the atoms, as in an electride, count as an atom's unless the density has a maximum there.", "The values leave out spin–orbit coupling.", "The remaining notes are on the crystal's structure and ground state.", "Sm is calculated as trivalent, with its 4f electrons held in the core, so their moment and levels are left out. Its PAW file is pslibrary's, regenerated with an added f projector that was set by agreement with VASP.", "The ground state's values with spin–orbit coupling are our DFT code's without it, plus the changes that VASP finds in r²SCAN, since our DFT code can't add it with our PAW files that hold 4f electrons in the core."], "values": {"mean_charges_e": {"Sm": 1.67, "Os": -0.58, "B": -0.25}, "mean_basin_volumes_Å3": {"Sm": 17.6, "Os": 19.2, "B": 9.1}}, "structure": {"origin_choice": 2, "cell": {"a": 6.643, "b": 9.031, "c": 9.901}, "sites": [["Sm", "8a", 0.125, 0.125, 0.125], ["Os", "16g", 0.125, 0.125, 0.4874], ["B", "16f", 0.125, 0.4374, 0.125]], "relaxed_in": "r²SCAN", "starting_structure": "a calculated one from the Materials Project"}, "ground_state": {"method": "r²SCAN", "program": "our DFT code", "energy_above_hull_meV_per_atom": 0, "magnetic_order_without_4f_moments": "none"}, "run_times": {"this_property": ["Our DFT code, r²SCAN single point with Bader charges (10 atoms, 576 k-points): 71 s on 4 vCPUs (AMD EPYC)."]}}